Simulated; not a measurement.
{"subject": "Diffusion of one Au adatom on bare cubic TaN(100), distorted", "series": ["Adatoms on bare cubic TaN(100), distorted, in which the adatom changes", "Au adatoms on bare faces of compounds and semiconductors, in which the substrate changes"], "substrate": "The cell has Ta₄₈N₄₈ and one adatom, in 12.41 × 12.41 Å at 90°, and is 20.4 Å high. The slab was cut from the bulk crystal, with 3 atomic layers. The lowest is held at the bulk's places. The best arrangements from annealing with the learned potential PET-MAD-S were at most 0.01 eV lower in DFT. Its lattice constants are r²SCAN+rVV10's. Real cubic TaN has vacancies. This perfect, thin slab distorts, which in r²SCAN+rVV10 lifts one top N in four and lowers the energy by about 0.17 eV for each top Ta. That pattern is this cell's, not a measured one, and another functional or an adsorbate can change it. The clean slab was relaxed in each semilocal method, also from one random shake, which found nothing lower by over 0.02 eV.", "method": {"rev-vdW-DF2": "Plane-wave PAW in the DFT code, with a cutoff of 510 eV (the middle of a smooth one), 3 × 3 k-points centred on Γ, Gaussian smearing of 0.15 eV extrapolated to zero, and a dipole correction. Sites and saddles were run without spin, unless a test of each found a lower magnetic state. Each site and saddle is converged to 0.03 eV/Å on DFT's own forces, and each saddle's DFT curvature along its path is negative or nearly zero, unless a doubt says otherwise. Forces had an SCF tolerance of 1e-6 eV an atom, which is looser than the default. Each energy had the default, and the program's search for lower electronic states. In a magnetic slab that search keeps the order of the slab's moments.", "r²SCAN+rVV10": "Converged in the same way in the same cell, with a cutoff of 510 eV. rev-vdW-DF2's points didn't give its barriers, so it had a search of its own, from those paths.", "RPBE": "Converged in the same way in the same cell, with a cutoff of 510 eV. Its points began at rev-vdW-DF2's, and it had no search of its own for other sites or paths.", "search": "The learned potential PET-MAD-S v1.6.0 and then PET-OMAD-S v1.0.0, corrected to this case's 90 rev-vdW-DF2 points, proposed the structures. From 21 unlike places it found 9 sites and traced 15 paths between sites. Exchange with the surface's atoms isn't covered. Every energy here is DFT's, but which sites a saddle joins, and the stability of each point in other directions, rest on that corrected potential.", "left_out": "The energies have no zero-point or thermal part, and no spin–orbit coupling. The cell is neutral, and the surface has no defects but those named."}, "known_errors": ["Against 87 measured barriers on flat faces, mostly of metals, r²SCAN+rVV10's median error is 26% (0.08 eV), more often too high than too low, which misses our mark of 20%. Between cases that share an adatom or a substrate and differ by over 0.1 eV, it has the right order in 169 of 186 pairs, with a mean error of 47% of the mean difference. The measurements have errors too, and those of different laboratories sometimes differ severalfold. Only 9 of them aren't on metals (Ge(001), Si(001), TiO2(110), graphene), and there the median error is 31% (0.09 eV), or 26% in PBEsol.", "Against 26 measured adsorption energies of metal atoms, nearly all on metals, r²SCAN+rVV10's median error is 26% (0.53 eV; always guessing the measured median gives 15%), and it binds too strongly in 21. That misses our mark of 10%.", "A harder search from other starts, begun on another potential, was made for 19 random cases of this sort (4 slower ones, on the less symmetric faces above all, had not ended, and may do worse). It changed 1 of 18 barriers by over 0.03 eV (+0.12 eV), and 3 more had a value in only one of the searches. Rearranged structures are only met by chance, and it met one over 0.1 eV below the usual search's lowest in 4 of those cases. In one its lowest site was 0.1 eV (3%) lower.", "Thicker or wider slabs of this sort weren't tried with an adatom."], "meanings": "An adsorption energy is from the clean slab and the free atom, and is negative where the atom binds. A barrier for hopping is the highest saddle on the lowest route that was found from the adatom's lowest site to a copy of it, less that site's energy. A structure counts as rearranged, and not as a site, if an atom of the slab has left its place, or if the adatom lies over 2 Å below where it would touch the slab from above (by covalent radii).", "doubts": ["Some of these results are doubtful; see the notes after them."], "energies_eV": {"barrier for hopping, in the easiest direction": {"rev-vdW-DF2": 0.071, "r²SCAN+rVV10": 0.079, "RPBE": 0.04}, "barrier for hopping, in any other direction": {"rev-vdW-DF2": 0.241, "r²SCAN+rVV10": 0.279, "RPBE": 0.24}, "adsorption energy": {"rev-vdW-DF2": -2.994, "r²SCAN+rVV10": -3.268, "RPBE": -2.341}}, "agreement_between_methods": ["The barrier for hopping spans 0.039 eV among these 3 methods, or 62% of their mean size.", "The adsorption energy spans 0.927 eV among these 3 methods, or 32% of their mean size.", "They agree on the sign of each energy that more than one of them gives."], "rates_per_second": {"about": "At 25, 100, 250 and 400 °C, for crossing one copy of that saddle from the site that its barrier counts from, by transition-state theory with no tunnelling or recrossing. Every method takes rev-vdW-DF2's prefactors, which treat the adatom alone, on a held slab, as a quantum harmonic oscillator. The prefactors haven't been checked against measurements, and an error of 0.1 eV in a barrier changes a rate 49-fold at 25 °C and 5.6-fold at 400 °C.", "hopping, in the easiest direction": {"prefactor": "1.2e12, 1.2e12, 1.2e12, 1.2e12 (from vibrations of 0.9, 1.2 and 2.9 THz at the site, and 0.9 and 3.1 THz across the saddle)", "note": "The barrier is under 3 kT from 25 °C in rev-vdW-DF2 and RPBE, and from 100 °C in r²SCAN+rVV10. The motion is then no longer by separate hops, and the rate is only a scale.", "rev-vdW-DF2": "7.3e10, 1.3e11, 2.4e11, 3.4e11", "r²SCAN+rVV10": "5.3e10, 9.9e10, 2.0e11, 3.0e11", "RPBE": "2.4e11, 3.3e11, 4.7e11, 5.8e11", "fastest_over_slowest": "4.6, 3.4, 2.4, 2"}, "hopping, in any other direction": {"prefactor": "9.6e11, 9.6e11, 9.6e11, 9.6e11 (from vibrations of 0.9, 1.2 and 2.9 THz at the site, and 1.2 and 2.9 THz across the saddle)", "rev-vdW-DF2": "8.1e7, 5.3e8, 4.6e9, 1.5e10", "r²SCAN+rVV10": "1.9e7, 1.6e8, 2.0e9, 7.8e9", "RPBE": "8.4e7, 5.5e8, 4.7e9, 1.5e10", "fastest_over_slowest": "4.6, 3.4, 2.4, 2"}}, "routes_in_rev-vdW-DF2": {"barrier for hopping, in the easiest direction": "On the corrected potential the route has 8 moves, of 1.3, 1.3, 1.3, 1.3, 1.3, 1.3, 1.3 and 1.3 Å, and advances by (0.0, 6.2) Å.", "barrier for hopping, in any other direction": "On the corrected potential the route has 8 moves, of 1.3, 1.3, 1.3, 3.7, 1.3, 1.3, 3.7 and 1.3 Å, and advances by (-12.4, 0.0) Å."}, "sites_and_saddles_in_rev-vdW-DF2": {"lowest site": {"nearest_neighbours_A": "2 Ta at 2.82", "height_over_the_clean_slab's_outermost_atom_A": 2.02, "most_displaced_atom_of_the_slab": "N, by 0.19 Å", "adatom's_Bader_charge_e": -0.53, "adatom's_Hirshfeld_moment_muB": 0.0, "change_in_the_work_function_eV": 0.22, "atoms_around_the_adatom_A": "Au 0.00 0.00 0.00; Ta 0.21 1.43 -2.42; Ta 0.21 -1.43 -2.42; N -1.50 0.00 -2.51; N 1.86 0.00 -2.25; N 1.65 3.10 -2.14; N 1.65 -3.10 -2.14; N -1.42 3.10 -2.36; N -1.42 -3.10 -2.36"}, "saddle of the hop in the easiest direction": {"energy_over_the_lowest_site_eV": 0.071, "nearest_neighbours_A": "1 Ta at 2.63", "height_over_the_clean_slab's_outermost_atom_A": 2.13, "most_displaced_atom_of_the_slab": "Ta, by 0.14 Å", "adatom's_Bader_charge_e": -0.54, "adatom's_Hirshfeld_moment_muB": 0.0, "change_in_the_work_function_eV": 0.28, "adatom's_rough_share_of_the_motion_along_the_path": 0.96, "atoms_around_the_adatom_A": "Au 0.00 0.00 0.00; Ta -0.80 -0.08 -2.50; N 0.81 1.49 -2.56; N 0.81 -1.72 -2.54; Ta 2.40 -0.14 -2.60; N -2.38 1.44 -2.25; N -2.27 -1.69 -2.24; Ta -0.85 2.96 -2.62"}, "saddle of the hop in another direction": {"energy_over_the_lowest_site_eV": 0.241, "nearest_neighbours_A": "1 Ta at 2.71, 1 N at 2.91, 1 N at 2.93, 1 Ta at 3.12", "height_over_the_clean_slab's_outermost_atom_A": 2.1, "most_displaced_atom_of_the_slab": "N, by 0.29 Å", "adatom's_Bader_charge_e": -0.52, "adatom's_Hirshfeld_moment_muB": 0.0, "change_in_the_work_function_eV": 0.25, "adatom's_rough_share_of_the_motion_along_the_path": 0.95, "atoms_around_the_adatom_A": "Au 0.00 0.00 0.00; Ta 1.05 0.02 -2.49; N -0.47 1.62 -2.37; N -0.34 -1.68 -2.38; Ta -1.80 -0.07 -2.54; N 2.71 1.53 -2.45; N 2.72 -1.60 -2.45; Ta 1.10 3.06 -2.61"}, "other site 1": {"energy_over_the_lowest_site_eV": 0.01, "nearest_neighbours_A": "2 Ta at 2.84", "height_over_the_clean_slab's_outermost_atom_A": 1.95, "most_displaced_atom_of_the_slab": "N, by 0.16 Å", "adatom's_Bader_charge_e": -0.54, "adatom's_Hirshfeld_moment_muB": 0.0, "change_in_the_work_function_eV": 0.25, "atoms_around_the_adatom_A": "Au 0.00 0.00 0.00; Ta -1.58 0.04 -2.36; Ta 1.58 -0.04 -2.36; N 0.00 1.64 -2.40; N 0.00 -1.64 -2.41; N 3.05 1.56 -2.01; N -3.05 -1.57 -2.02; N -3.14 1.55 -2.03; N 3.14 -1.55 -2.04"}}, "in_the_other_searches": {"r²SCAN+rVV10": {"lowest site": {"nearest_neighbours_A": "1 Ta at 2.79, 1 Ta at 2.81", "size_of_the_adatom's_moment_muB": 0.01}, "saddle of the easiest hop": {"nearest_neighbours_A": "1 Ta at 2.61", "size_of_the_adatom's_moment_muB": 0.01}}}, "clean_surface": {"work_function_eV": {"rev-vdW-DF2": 3.69, "r²SCAN+rVV10": 3.33, "RPBE": 3.24}, "top_layer's_d_band_centre_from_the_Fermi_level_eV": {"rev-vdW-DF2": {"Ta": 0.46}}, "largest_Hirshfeld_moment_of_an_atom_muB": {"rev-vdW-DF2": 0.0, "r²SCAN+rVV10": 0.34, "RPBE": 0.0}}, "free_atom": {"moment_muB": {"rev-vdW-DF2": 1.0, "r²SCAN+rVV10": 1.0, "RPBE": 1.0}}, "notes_on_the_results": {"doubts": ["The clean slab is magnetic in r²SCAN+rVV10 (up to 0.34 μB on an atom), but not in rev-vdW-DF2 and RPBE. That magnetism may be an error of the functional, which its values then carry."]}, "run_times": ["r²SCAN+rVV10 relaxation of a clean slab (96 atoms): 7,028 s on 16 vCPUs (AMD EPYC).", "rev-vdW-DF2 relaxation of a clean slab, 2 runs (96 atoms): 578 to 790 s each on 16 vCPUs (AMD EPYC).", "search for sites and paths on the learned potential PET-MAD-S v1.6.0 (97 atoms): 331 s on 8 vCPUs (AMD EPYC).", "rev-vdW-DF2 single points that steer the search in the DFT code, 7 runs (97 atoms): 102 to 579 s each on 16 vCPUs (AMD EPYC, Intel Xeon, Intel Xeon 6975P-C).", "search for sites and paths on the learned potential PET-OMAD-S v1.0.0, corrected to the DFT points so far, 10 runs (97 atoms): 391 to 2,804 s each on 8 vCPUs (AMD EPYC, Intel Xeon).", "rev-vdW-DF2 points that settle a minimum, and its search for lower states, in the DFT code, 8 runs (97 atoms): 839 to 2,978 s each on 16 vCPUs (AMD EPYC, AMD EPYC 9755, Intel Xeon).", "rev-vdW-DF2 points that settle a saddle, and its search for lower states, in the DFT code, 9 runs (97 atoms): 1,042 to 3,796 s each on 16 vCPUs (AMD EPYC, Intel Xeon, Intel Xeon 6975P-C).", "rev-vdW-DF2 single point of a clean slab, with the search for lower states, in the DFT code (96 atoms): 542 s on 16 vCPUs (AMD EPYC).", "rev-vdW-DF2 states of a free atom in the DFT code (1 atoms): 26 s on 8 vCPUs (AMD EPYC).", "rev-vdW-DF2 single points for the adatom's vibrations in the DFT code, 3 runs (97 atoms): 479 to 792 s each on 16 vCPUs (AMD EPYC, Intel Xeon).", "r²SCAN+rVV10 single point of a clean slab, with the search for lower states, in the DFT code (96 atoms): 1,114 s on 32 vCPUs (AMD EPYC).", "r²SCAN+rVV10 states of a free atom in the DFT code (1 atoms): 33 s on 8 vCPUs (AMD EPYC).", "r²SCAN+rVV10 points that settle a saddle, and its search for lower states, in the DFT code, 11 runs (97 atoms): 542 to 6,409 s each on 32 vCPUs (AMD EPYC, AMD EPYC 9755, Intel Xeon, Intel Xeon 6975P-C).", "r²SCAN+rVV10 points that settle a minimum, and its search for lower states, in the DFT code, 9 runs (97 atoms): 2,012 to 9,254 s each on 32 vCPUs (AMD EPYC, AMD EPYC 9755, Intel Xeon, Intel Xeon Platinum 8259CL).", "r²SCAN+rVV10 single points that steer the search in the DFT code, 25 runs (97 atoms): 777 to 3,848 s each on 16 vCPUs (AMD EPYC, AMD EPYC 9755, Intel Xeon, Intel Xeon 6975P-C, Intel Xeon Platinum 8175M).", "search for sites and paths on the learned potential PET-OMAD-S v1.0.0, corrected to the DFT points so far, 8 runs (97 atoms): 333 to 1,173 s each on 16 vCPUs (AMD EPYC, Intel Xeon).", "convergence of a site or saddle in the DFT code, with no result as it ran out of memory, 14 runs: 2,041 to 9,334 s each on 16 vCPUs (AMD EPYC, AMD EPYC 9755, Intel Xeon, Intel Xeon 6975P-C, Intel Xeon Platinum 8488C).", "r²SCAN+rVV10 points that settle a saddle, and its search for lower states, in the DFT code, 2 runs (97 atoms): 2,339 to 6,537 s each on 16 vCPUs (Intel Xeon 6975P-C).", "r²SCAN+rVV10 points that settle a minimum, and its search for lower states, in the DFT code, 3 runs (97 atoms): 4,154 to 7,576 s each on 16 vCPUs (Intel Xeon 6975P-C, Intel Xeon Platinum 8375C).", "RPBE relaxation of a clean slab, 2 runs (96 atoms): 728 to 980 s each on 16 vCPUs (AMD EPYC).", "RPBE single point of a clean slab, with the search for lower states, in the DFT code (96 atoms): 894 s on 16 vCPUs (AMD EPYC).", "RPBE states of a free atom in the DFT code (1 atoms): 12 s on 8 vCPUs (AMD EPYC).", "RPBE points that settle a saddle, and its search for lower states, in the DFT code, 3 runs (97 atoms): 2,420 to 3,445 s each on 16 vCPUs (AMD EPYC).", "RPBE points that settle a minimum, and its search for lower states, in the DFT code, 3 runs (97 atoms): 1,912 to 4,281 s each on 16 vCPUs (AMD EPYC, Intel Xeon)."]}